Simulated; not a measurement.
{"formula": "La2MnPt3Si4", "space_group": "P-4m2", "property": "magnetic ground state among collinear orders", "method": {"name": "r²SCAN", "program": "dft", "known_error": "On metals of V to Ni other than oxides and halides in our tests, it told rightly whether a magnet has a net moment or is an antiferromagnet in 82 of 96, made strong magnets' net moments 14% too large on average, and gave moments to 13 of 22 that have no magnetic order. Its competing phases and elements may have used one too. Put on one zero, their energies agreed within 0.13 meV per atom in nine of ten, but about one magnetic run in fifty ended in another state."}, "notes": ["The moments are spins alone, and a site's is that within a sphere whose radius is about 0.4 of its atom's shortest bond.", "A label such as Si3 counts that element's sites, in the structure's order.", "The values with spin–orbit coupling rest on a further run, with no atom moved and the spins started along c. All the others leave it out.", "Plain r²SCAN's moments in the antiferromagnetic metals that we tested were about right where the measured ones are large, but 1 to 2 μB too high where those are about 2 μB or less. Plain r²SCAN also gives moments, small or large, to many metals that have no magnetic order."], "caution": "Some of these results are doubtful; see the notes after them.", "structure": {"cell": {"a": 4.238, "c": 10.215}, "sites": [["La", "2g", 0, 0.5, 0.2553], ["Mn", "1a", 0, 0, 0], ["Pt", "1b", 0.5, 0.5, 0], ["Pt", "2g", 0, 0.5, 0.6182], ["Si", "1c", 0.5, 0.5, 0.5], ["Si", "1d", 0, 0, 0.5], ["Si", "2g", 0, 0.5, 0.8627]], "relaxed_in": "r²SCAN", "starting_structure": "a calculated one from the Alexandria database"}, "values": {"magnetic_order": "antiferromagnetic", "kind_of_order_is_decided_in_this_method": true, "net_moment_μB_per_formula_unit": 0.0, "site_moments_μB": {"Mn": [3.63, -3.63], "Si3": [0.07, -0.07, 0.0]}, "with_spin_orbit": {"sizes_of_spin_moments_μB": {"Mn": 3.64}}, "without_it_on_the_same_k_points": {"sizes_of_spin_moments_μB": {"Mn": 3.64}}, "list_of_orders": [{"order": "the ground state's order (spins opposed in half of the Mn–Mn pairs at 4.26 Å and all at 10.14 Å)", "energy_meV_per_magnetic_atom": -15.3}, {"order": "spins opposed in half of the Mn–Mn pairs at 4.26 Å and none at 10.14 Å", "energy_meV_per_magnetic_atom": -13.6}, {"order": "spins opposed in 1/4 of the Mn–Mn pairs at 4.26 Å and all at 10.14 Å", "energy_meV_per_magnetic_atom": -9.9}, {"order": "spins opposed in none of the Mn–Mn pairs at 4.26 Å and all at 10.14 Å", "energy_meV_per_magnetic_atom": -9.0}, {"order": "parallel spins", "energy_meV_per_magnetic_atom": 0}, {"order": "spins opposed in all of the Mn–Mn pairs at 4.26 Å and none at 10.14 Å", "energy_meV_per_magnetic_atom": 56}]}, "ground_state": {"method": "r²SCAN", "program": "dft", "energy_above_hull_meV_per_atom": 0}, "notes_on_the_results": {"notes": ["By their coarse meshes of k-points, the list's energies can be several meV off.", "Spins are opposed in half of the Mn–Mn pairs at 4.24 Å and in all at 5.99 Å. The spins form alternating (101) layers, 3.9 Å apart.", "This is the lowest state found from eight collinear starts. The list's distances and energies, per Mn, are from rougher runs with fewer k-points, on the structure relaxed from parallel spins. With the two compared states relaxed and with the full k-points, this state lies 30 meV per Mn below parallel spins. The list leaves out further states, from −4.4 up.", "In its magnetic order, a distortion shifts atoms by up to 0.01 Å, which is averaged out in the structure that is given."]}}